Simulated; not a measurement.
{"formula": "Fe3Ni3P2", "space_group": "C2", "property": "Bader charges", "method": {"name": "r²SCAN, with Bader's analysis of the density", "program": "our DFT code", "known_error": "In our tests on over 100 crystals, our DFT code's and VASP's mean charges of an element differed by 0.01 e in the median, and by about 0.3 e at most, in perchlorates, where our DFT code's match a calculation with all the electrons."}, "notes": ["Sites are numbered by element in the order of the structure's list, and are given only where an element's atoms differ by 0.05 e or more.", "A Bader charge is not an oxidation state: in a salt it's usually smaller, and in an alloy it also counts how the atoms share the space.", "Our own script averages the atoms' charges, and gives any maximum of the density on a bond between two like atoms of a non-metal or metalloid to those atoms.", "Electrons between the atoms, as in an electride, count as an atom's unless the density has a maximum there.", "The remaining notes are on the crystal's structure and ground state.", "r²SCAN puts the magnetic metals Cr, Fe and Co too low in energy beside many of their compounds, so one that has been made can seem unstable, most of all where that element is among its competing phases.", "r²SCAN can give a metal moments that are too large, or that the real one lacks, and can choose the wrong order."], "values": {"mean_charges_e": {"Fe": 0.43, "Ni": 0.03, "P": -0.69}, "charges_of_unlike_sites_e": {"Fe1": 0.48, "Fe2": 0.41, "Fe3": 0.41, "Ni1": 0.13, "Ni2": -0.01, "Ni3": -0.03}, "mean_basin_volumes_Å3": {"Fe": 10.4, "Ni": 10.5, "P": 13.2}}, "structure": {"cell": {"a": 12.639, "b": 4.437, "c": 8.928, "beta": 134.71}, "sites": [["Fe", "4c", 0.0326, 0, 0.1757], ["Fe", "4c", 0.0772, 0.1934, 0.6849], ["Fe", "4c", 0.1073, 0.7536, 0.5278], ["Ni", "4c", 0.1353, 0.4531, 0.1037], ["Ni", "4c", 0.1687, 0.7139, 0.888], ["Ni", "4c", 0.2204, 0.2351, 0.5539], ["P", "4c", 0.0507, 0.4947, 0.2591], ["P", "4c", 0.2072, 0.9566, 0.1557]], "relaxed_in": "r²SCAN", "starting_structure": "a calculated one from the Materials Project"}, "ground_state": {"method": "r²SCAN", "program": "our DFT code", "energy_above_hull_meV_per_atom": 4, "magnetic_order": "antiferromagnetic"}, "run_times": {"this_property": ["Our DFT code, r²SCAN single point with Bader charges (32 atoms, 288 k-points, spin-polarised): 6.9 min on 16 vCPUs (Intel Xeon)."]}}